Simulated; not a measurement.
{"formula": "NbPt3Al2", "space_group": "P4/mmm", "property": "relaxed structure and formation energy", "method": {"name": "r²SCAN", "program": "our DFT code", "known_error": "On alloys and other crystals with few anions or none in our tests, it missed measured formation enthalpies by 0.05 eV per atom and volumes by 1.5% on average. Its competing phases and elements may have used any of our builds. Put on one zero, their energies agreed within 0.13 meV per atom in nine of ten, but about one magnetic run in fifty ended in another state."}, "notes": ["The values with spin–orbit coupling rest on a further run, with no atom moved. All the others leave it out. In our tests on six compounds, our DFT code and VASP differed by 0.01 eV per atom on average in the coupling's effect on the formation energy.", "The hull is built from a list of measured and predicted phases of these elements, in the same method. Most of those were relaxed by a learned potential and then loosely by DFT, which in a few left the potential's cell as it was.", "In our tests the cohesive energies of 22 transition metals missed by 0.4 eV per atom on average, and a compound carries its elements' errors in proportion.", "The states at the Fermi level are averaged over about 0.1 eV.", "A label such as Pt1 counts that element's sites, in the structure's order.", "The formation energy is relative to bcc Nb, fcc Pt and fcc Al.", "Our list of phases has no other structure of this formula, so none was compared."], "caution": "Some of these results are doubtful; see the notes after them.", "structure": {"cell": {"a": 2.828, "c": 11.197}, "sites": [["Nb", "1a", 0, 0, 0], ["Pt", "1d", 0.5, 0.5, 0.5], ["Pt", "2h", 0.5, 0.5, 0.1861], ["Al", "2g", 0, 0, 0.3393]], "relaxed_in": "r²SCAN", "before_relaxation": {"source": "a calculated one from the Alexandria database", "space_group": "P4/mmm", "cell": {"a": 3.048, "c": 9.918}, "sites": [["Nb", "1a", 0, 0, 0], ["Pt", "1d", 0.5, 0.5, 0.5], ["Pt", "2h", 0.5, 0.5, 0.1946], ["Al", "2g", 0, 0, 0.3431]]}}, "values": {"formation_energy_eV_per_atom": -0.906, "energy_above_hull_meV_per_atom": 70, "cohesive_energy_eV_per_atom": 6.02, "band_gap_eV": 0.0, "states_at_fermi_level_per_eV_per_atom": 0.46, "unenhanced_sommerfeld_coefficient_mJ_per_K2_per_mol_of_atoms": 1.08, "density_g_per_cm3": 13.58, "volume_Å3_per_atom": 14.92, "magnetic_order": "none", "formation_energy_with_spin_orbit_eV_per_atom": -0.884, "band_gap_with_spin_orbit_eV": 0.0, "states_at_fermi_level_with_spin_orbit_per_eV_per_atom": 0.46, "dimensions_of_bonding": 3, "is_polar": false, "nearest_neighbours_Å": {"Pt–Al": 2.63, "Nb–Nb": 2.83}, "neighbours": {"Nb": "4 Nb at 2.83 Å and 8 Pt at 2.89 Å [cuboctahedron]", "Pt1": "8 Al at 2.69 Å and 4 Pt at 2.83 Å [cuboctahedron]", "Pt2": "4 Al at 2.63 Å, 4 Pt at 2.83 Å and 4 Nb at 2.89 Å [cuboctahedron]", "Al": "8 Pt (4 at 2.63 and 4 at 2.69 Å) and 4 Al at 2.83 Å [cuboctahedron]"}, "shortest_distances_of_other_pairs_Å": {"Nb–Al": 3.8}, "lowest_mixture_of_other_formulas": [{"formula": "PtAl", "space_group": "P2_13", "share_of_atoms": 0.667, "formation_energy_eV_per_atom": -1.11, "structure_is_from": "the Materials Project"}, {"formula": "NbPt", "space_group": "P4/mmm", "share_of_atoms": 0.333, "formation_energy_eV_per_atom": -0.71, "structure_is_by_analogy": true}], "energy_above_that_mixture_meV_per_atom": 70}, "notes_on_the_results": {"notes": ["DFT reaches this structure both by itself and after a learned potential has taken the relaxation's first steps. No distortion of lower symmetry was looked for, except any that an order of spins or orbitals brings, so the crystal may be unstable against one.", "The crystal's relaxation moved far from the starting structure.", "No lower state came from starting with parallel or opposed spins."]}, "run_times": {"relaxation_and_ground_state": ["The learned potential PET-MAD, first guess at the structure, which DFT may not use (6 atoms): 12 s on 4 vCPUs (Intel Xeon).", "Our DFT code, r²SCAN single point, 12 runs: from 6 s (6 atoms, 392 k-points, light settings) to 24 s (12 atoms, 196 k-points, spin-polarised, light settings) on 4 vCPUs, summing to 2.6 min.", "Our DFT code, r²SCAN relaxation, 3 runs (6 atoms): from 8 s (196 k-points, 3 steps) to 17 s (400 k-points, 6 steps) on 4 vCPUs, summing to 35 s.", "Our DFT code, r²SCAN relaxation (6 atoms, 972 k-points, 5 steps): 8 s on 16 vCPUs (AMD EPYC).", "Our DFT code, r²SCAN single point with band energies (6 atoms, 484 k-points, bands at 241 k-points): 17 s on 4 vCPUs (Intel Xeon).", "Our DFT code, r²SCAN single point with density of states (6 atoms, 200 k-points, 1,600-point k-mesh for the density of states): 15 s on 4 vCPUs (Intel Xeon).", "Our DFT code, r²SCAN+SOC single point with density of states (6 atoms, 200 k-points, 1,600-point k-mesh for the density of states): 11 s on 16 vCPUs (Intel Xeon).", "Together these used 21 vCPU-minutes."]}}